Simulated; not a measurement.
{"material": "amorphous Hf₀.₆Ga₀.₄O₁.₅₄N₀.₁₇ on GaN", "family": "amorphous insulators on GaN and silicon carbide", "design": {"channel": "GaN", "host": "Hf", "guest": "Ga", "share": 0.4, "nitrogen": 0.1}, "what": "one periodic stack of amorphous Hf₀.₆Ga₀.₄O₁.₅₄N₀.₁₇ and GaN(0001), with two interfaces", "formula": "Ga136Hf24H18N128O69", "method": "Quenched from the melt with the learned potential PET-MAD, and partly relaxed in r²SCAN with the channel's inner planes held. The barriers use this stack's line-up, HSE06 edges for the channel, and dielectric-dependent PBE0 edges for the vibrating glass. The channel is two mirrored halves, whose backs are capped with hydrogen and face each other across a gap.", "check_against_measurements": {"summary": "Barriers for holes were compared with 18 photoemission values from three groups, mostly of simple oxides on GaN. A change of insulator within one group's values was 0.63 eV off, against 1.03 eV for predicting no change, but among the metal oxides alone it was hardly better than predicting no change. Barriers for electrons failed the same check (1.6 eV off, no better than no change), and oxynitrides, the interface's own dipole and the other properties are unchecked.", "properties": {"barrier for holes": {"bar": "missed, with an error in a change of 0.63 eV, where 0.5 was allowed and predicting no change gives 1.03", "least_change_taken_as_resolved": "0.65 eV"}}, "failed": {"barrier for electrons": "an error in a change of 1.63 eV, against a bar of 0.50 and 1.60 for predicting no change"}}, "known_limit": "Against 12 measured cases on GaN and SiC, ten of this method's conduction edges were within about 0.8 eV, as often high as low. MgO's was about 3 eV too low, and that of an oxide of Al and Ti 1.5 eV too high. So a change in the barrier for electrons between insulators was no better than predicting none.", "caveats": ["By our own rule, a cell is partly crystallised if its cations' strongest Bragg peak is over half a perfect crystal's. Glassy ones have 0.15 to 0.4 of it, and some lie between.", "The hybrid's gaps of these glasses can miss those of real films by about 2 eV either way. Silica's is 9.9 eV against a measured 8.9 (Afanas'ev and Stesmans, 2000), and MgO's barriers on GaN are 2.3 eV for holes and 0.1 for electrons, against a measured 1.2 and 2.8 (Supardan and colleagues, 2019)."], "against_photoemission": "This very pair wasn't compared. In the check's HfO₂ on GaN, the barrier for holes is 0.31 eV above the median of 2 series of measurements (whose values span 1.3 eV). Nitrogen moves the valence edge, and this design may miss by another amount.", "quench_ps": 13.8, "partly_crystallised": false, "strongest_bragg_peak_of_the_cations": 0.276, "barriers_ev": {"electrons": 0.857, "holes": 1.023}, "r2scan_gap_at_one_k_point_ev": 2.144, "largest_force_left_ev_angstrom": 0.068, "structure_from_learned_potential": {"lattice_angstrom": [[9.567, 5.524, 0.0], [-9.567, 5.524, 0.0], [0.0, 0.0, 44.467]], "sites_fractional": [["Ga", 0.9977, 0.4958, 0.6285], ["Ga", 0.156, 0.8288, 0.6273], ["Ga", 0.9921, 0.9962, 0.6339], ["Ga", 0.1581, 0.329, 0.6311], ["Ga", 0.3312, 0.6649, 0.6328], ["Ga", 0.3263, 0.1642, 0.6295], ["Ga", 0.4975, 0.4941, 0.6309], ["Ga", 0.6622, 0.8238, 0.6317], ["Ga", 0.485, 0.9929, 0.6328], ["Ga", 0.6587, 0.3244, 0.6324], ["Ga", 0.8276, 0.6593, 0.6296], ["Ga", 0.8256, 0.1644, 0.6307], ["N", 0.1668, 0.6653, 0.6163], ["N", 0.3242, 0.997, 0.6156], ["N", 0.1573, 0.1625, 0.6173], ["N", 0.3293, 0.4969, 0.6182], ["N", 0.4967, 0.8305, 0.6183], ["N", 0.4945, 0.3287, 0.6162], ["N", 0.661, 0.6577, 0.6155], ["N", 0.8275, 0.9962, 0.6184], ["N", 0.6548, 0.1568, 0.6173], ["N", 0.8272, 0.4909, 0.6165], ["N", 0.9884, 0.8313, 0.6155], ["N", 0.9956, 0.3292, 0.6153], ["Ga", 0.1676, 0.6665, 0.5722], ["Ga", 0.3333, 0.0003, 0.5721], ["Ga", 0.1649, 0.1657, 0.573], ["Ga", 0.3331, 0.4999, 0.5733], ["Ga", 0.4998, 0.8333, 0.5735], ["Ga", 0.4999, 0.3331, 0.5725], ["Ga", 0.6659, 0.6655, 0.5722], ["Ga", 0.8331, 0.9993, 0.5735], ["Ga", 0.6648, 0.1652, 0.5732], ["Ga", 0.8319, 0.4984, 0.5725], ["Ga", 0.9978, 0.8339, 0.5721], ["Ga", 0.9997, 0.3325, 0.572], ["N", 0.0, 0.5, 0.5582], ["N", 0.1667, 0.8333, 0.5582], ["N", 0.0, 0.0, 0.5582], ["N", 0.1667, 0.3333, 0.5582], ["N", 0.3333, 0.6667, 0.5582], ["N", 0.3333, 0.1667, 0.5582], ["N", 0.5, 0.5, 0.5582], ["N", 0.6667, 0.8333, 0.5582], ["N", 0.5, 0.0, 0.5582], ["N", 0.6667, 0.3333, 0.5582], ["N", 0.8333, 0.6667, 0.5582], ["N", 0.8333, 0.1667, 0.5582], ["Ga", 0.0, 0.5, 0.5142], ["Ga", 0.1667, 0.8333, 0.5142], ["Ga", 0.0, 0.0, 0.5142], ["Ga", 0.1667, 0.3333, 0.5142], ["Ga", 0.3333, 0.6667, 0.5142], ["Ga", 0.3333, 0.1667, 0.5142], ["Ga", 0.5, 0.5, 0.5142], ["Ga", 0.6667, 0.8333, 0.5142], ["Ga", 0.5, 0.0, 0.5142], ["Ga", 0.6667, 0.3333, 0.5142], ["Ga", 0.8333, 0.6667, 0.5142], ["Ga", 0.8333, 0.1667, 0.5142], ["N", 0.1667, 0.6667, 0.4998], ["N", 0.3333, 1.0, 0.4998], ["N", 0.1667, 0.1667, 0.4998], ["N", 0.3333, 0.5, 0.4998], ["N", 0.5, 0.8333, 0.4998], ["N", 0.5, 0.3333, 0.4998], ["N", 0.6667, 0.6667, 0.4998], ["N", 0.8333, 1.0, 0.4998], ["N", 0.6667, 0.1667, 0.4998], ["N", 0.8333, 0.5, 0.4998], ["N", 0.0, 0.8333, 0.4998], ["N", 1.0, 0.3333, 0.4998], ["Ga", 0.1667, 0.6667, 0.4558], ["Ga", 0.3333, 1.0, 0.4558], ["Ga", 0.1667, 0.1667, 0.4558], ["Ga", 0.3333, 0.5, 0.4558], ["Ga", 0.5, 0.8333, 0.4558], ["Ga", 0.5, 0.3333, 0.4558], ["Ga", 0.6667, 0.6667, 0.4558], ["Ga", 0.8333, 1.0, 0.4558], ["Ga", 0.6667, 0.1667, 0.4558], ["Ga", 0.8333, 0.5, 0.4558], ["Ga", 0.0, 0.8333, 0.4558], ["Ga", 1.0, 0.3333, 0.4558], ["N", 0.0, 0.5, 0.4414], ["N", 0.1667, 0.8333, 0.4414], ["N", 0.0, 0.0, 0.4414], ["N", 0.1667, 0.3333, 0.4414], ["N", 0.3333, 0.6667, 0.4414], ["N", 0.3333, 0.1667, 0.4414], ["N", 0.5, 0.5, 0.4414], ["N", 0.6667, 0.8333, 0.4414], ["N", 0.5, 0.0, 0.4414], ["N", 0.6667, 0.3333, 0.4414], ["N", 0.8333, 0.6667, 0.4414], ["N", 0.8333, 0.1667, 0.4414], ["Ga", 0.0, 0.5, 0.3974], ["Ga", 0.1667, 0.8333, 0.3974], ["Ga", 0.0, 0.0, 0.3974], ["Ga", 0.1667, 0.3333, 0.3974], ["Ga", 0.3333, 0.6667, 0.3974], ["Ga", 0.3333, 0.1667, 0.3974], ["Ga", 0.5, 0.5, 0.3974], ["Ga", 0.6667, 0.8333, 0.3974], ["Ga", 0.5, 0.0, 0.3974], ["Ga", 0.6667, 0.3333, 0.3974], ["Ga", 0.8333, 0.6667, 0.3974], ["Ga", 0.8333, 0.1667, 0.3974], ["N", 0.1667, 0.6667, 0.383], ["N", 0.3333, 1.0, 0.383], ["N", 0.1667, 0.1667, 0.383], ["N", 0.3333, 0.5, 0.383], ["N", 0.5, 0.8333, 0.383], ["N", 0.5, 0.3333, 0.383], ["N", 0.6667, 0.6667, 0.383], ["N", 0.8333, 1.0, 0.383], ["N", 0.6667, 0.1667, 0.383], ["N", 0.8333, 0.5, 0.383], ["N", 0.0, 0.8333, 0.383], ["N", 1.0, 0.3333, 0.383], ["H", 0.3333, 1.0, 0.36], ["H", 0.1667, 0.1667, 0.36], ["H", 0.3333, 0.5, 0.36], ["H", 0.5, 0.8333, 0.36], ["H", 0.6667, 0.6667, 0.36], ["H", 0.6667, 0.1667, 0.36], ["H", 0.8333, 0.5, 0.36], ["H", 0.0, 0.8333, 0.36], ["H", 1.0, 0.3333, 0.36], ["Ga", 0.0029, 0.4969, 0.0004], ["Ga", 0.1673, 0.8325, 0.0019], ["Ga", 0.0044, 0.002, 0.9978], ["Ga", 0.1717, 0.3334, 0.0013], ["Ga", 0.3388, 0.6701, 0.001], ["Ga", 0.3358, 0.1687, 0.0014], ["Ga", 0.5046, 0.5034, 0.0002], ["Ga", 0.6703, 0.8343, 0.0001], ["Ga", 0.5062, 0.0066, 0.0006], ["Ga", 0.6687, 0.338, 0.9967], ["Ga", 0.8379, 0.671, 0.9977], ["Ga", 0.8372, 0.1705, 0.0002], ["N", 0.1691, 0.6663, 0.0147], ["N", 0.3361, 0.0001, 0.0144], ["N", 0.1687, 0.1652, 0.015], ["N", 0.3384, 0.5035, 0.0143], ["N", 0.5053, 0.8385, 0.0144], ["N", 0.5032, 0.3364, 0.0144], ["N", 0.6715, 0.6689, 0.0141], ["N", 0.8362, 0.0022, 0.0131], ["N", 0.671, 0.1727, 0.014], ["N", 0.8367, 0.5032, 0.0125], ["N", 0.0015, 0.8342, 0.0141], ["N", 0.0034, 0.3327, 0.0154], ["Ga", 0.1668, 0.6663, 0.0586], ["Ga", 0.3339, 0.0001, 0.0586], ["Ga", 0.1664, 0.1658, 0.0585], ["Ga", 0.3342, 0.5003, 0.0584], ["Ga", 0.5011, 0.8343, 0.0584], ["Ga", 0.5011, 0.3339, 0.0581], ["Ga", 0.6678, 0.6669, 0.0581], ["Ga", 0.8342, 0.0005, 0.0577], ["Ga", 0.6676, 0.1682, 0.058], ["Ga", 0.8333, 0.5005, 0.0572], ["Ga", 0.9994, 0.8334, 0.058], ["Ga", 0.0002, 0.3332, 0.0588], ["N", 0.0, 0.5, 0.0728], ["N", 0.1667, 0.8333, 0.0728], ["N", 0.0, 0.0, 0.0728], ["N", 0.1667, 0.3333, 0.0728], ["N", 0.3333, 0.6667, 0.0728], ["N", 0.3333, 0.1667, 0.0728], ["N", 0.5, 0.5, 0.0728], ["N", 0.6667, 0.8333, 0.0728], ["N", 0.5, 0.0, 0.0728], ["N", 0.6667, 0.3333, 0.0728], ["N", 0.8333, 0.6667, 0.0728], ["N", 0.8333, 0.1667, 0.0728], ["Ga", 0.0, 0.5, 0.1168], ["Ga", 0.1667, 0.8333, 0.1168], ["Ga", 0.0, 0.0, 0.1168], ["Ga", 0.1667, 0.3333, 0.1168], ["Ga", 0.3333, 0.6667, 0.1168], ["Ga", 0.3333, 0.1667, 0.1168], ["Ga", 0.5, 0.5, 0.1168], ["Ga", 0.6667, 0.8333, 0.1168], ["Ga", 0.5, 0.0, 0.1168], ["Ga", 0.6667, 0.3333, 0.1168], ["Ga", 0.8333, 0.6667, 0.1168], ["Ga", 0.8333, 0.1667, 0.1168], ["N", 0.1667, 0.6667, 0.1312], ["N", 0.3333, 1.0, 0.1312], ["N", 0.1667, 0.1667, 0.1312], ["N", 0.3333, 0.5, 0.1312], ["N", 0.5, 0.8333, 0.1312], ["N", 0.5, 0.3333, 0.1312], ["N", 0.6667, 0.6667, 0.1312], ["N", 0.8333, 1.0, 0.1312], ["N", 0.6667, 0.1667, 0.1312], ["N", 0.8333, 0.5, 0.1312], ["N", 0.0, 0.8333, 0.1312], ["N", 1.0, 0.3333, 0.1312], ["Ga", 0.1667, 0.6667, 0.1752], ["Ga", 0.3333, 1.0, 0.1752], ["Ga", 0.1667, 0.1667, 0.1752], ["Ga", 0.3333, 0.5, 0.1752], ["Ga", 0.5, 0.8333, 0.1752], ["Ga", 0.5, 0.3333, 0.1752], ["Ga", 0.6667, 0.6667, 0.1752], ["Ga", 0.8333, 1.0, 0.1752], ["Ga", 0.6667, 0.1667, 0.1752], ["Ga", 0.8333, 0.5, 0.1752], ["Ga", 0.0, 0.8333, 0.1752], ["Ga", 1.0, 0.3333, 0.1752], ["N", 0.0, 0.5, 0.1896], ["N", 0.1667, 0.8333, 0.1896], ["N", 0.0, 0.0, 0.1896], ["N", 0.1667, 0.3333, 0.1896], ["N", 0.3333, 0.6667, 0.1896], ["N", 0.3333, 0.1667, 0.1896], ["N", 0.5, 0.5, 0.1896], ["N", 0.6667, 0.8333, 0.1896], ["N", 0.5, 0.0, 0.1896], ["N", 0.6667, 0.3333, 0.1896], ["N", 0.8333, 0.6667, 0.1896], ["N", 0.8333, 0.1667, 0.1896], ["Ga", 0.0, 0.5, 0.2336], ["Ga", 0.1667, 0.8333, 0.2336], ["Ga", 0.0, 0.0, 0.2336], ["Ga", 0.1667, 0.3333, 0.2336], ["Ga", 0.3333, 0.6667, 0.2336], ["Ga", 0.3333, 0.1667, 0.2336], ["Ga", 0.5, 0.5, 0.2336], ["Ga", 0.6667, 0.8333, 0.2336], ["Ga", 0.5, 0.0, 0.2336], ["Ga", 0.6667, 0.3333, 0.2336], ["Ga", 0.8333, 0.6667, 0.2336], ["Ga", 0.8333, 0.1667, 0.2336], ["N", 0.1667, 0.6667, 0.248], ["N", 0.3333, 1.0, 0.248], ["N", 0.1667, 0.1667, 0.248], ["N", 0.3333, 0.5, 0.248], ["N", 0.5, 0.8333, 0.248], ["N", 0.5, 0.3333, 0.248], ["N", 0.6667, 0.6667, 0.248], ["N", 0.8333, 1.0, 0.248], ["N", 0.6667, 0.1667, 0.248], ["N", 0.8333, 0.5, 0.248], ["N", 0.0, 0.8333, 0.248], ["N", 1.0, 0.3333, 0.248], ["H", 0.3333, 1.0, 0.271], ["H", 0.1667, 0.1667, 0.271], ["H", 0.3333, 0.5, 0.271], ["H", 0.5, 0.8333, 0.271], ["H", 0.6667, 0.6667, 0.271], ["H", 0.6667, 0.1667, 0.271], ["H", 0.8333, 0.5, 0.271], ["H", 0.0, 0.8333, 0.271], ["H", 1.0, 0.3333, 0.271], ["O", 0.9192, 0.652, 0.7806], ["O", 0.2854, 0.0611, 0.8526], ["Hf", 0.3782, 0.8209, 0.7043], ["O", 0.0056, 0.1675, 0.8984], ["Hf", 0.1753, 0.6566, 0.935], ["O", 0.5746, 0.9289, 0.7192], ["O", 0.2281, 0.6694, 0.8587], ["Ga", 0.9902, 0.8618, 0.933], ["O", 0.8219, 0.6299, 0.6714], ["O", 0.7674, 0.8372, 0.7257], ["Hf", 0.3189, 0.9968, 0.934], ["N", 0.0616, 0.9678, 0.7347], ["O", 0.5097, 0.1673, 0.9064], ["O", 0.1706, 0.4696, 0.727], ["Hf", 0.4425, 0.7484, 0.861], ["O", 0.3722, 0.7333, 0.7535], ["O", 0.9058, 0.4513, 0.7211], ["O", 0.5451, 0.6354, 0.7832], ["N", 0.1531, 0.9547, 0.9047], ["Ga", 0.2507, 0.4249, 0.8288], ["Ga", 0.0035, 0.6334, 0.8141], ["O", 0.0764, 0.3919, 0.8408], ["O", 0.1694, 0.8271, 0.9589], ["Hf", 0.6294, 0.0072, 0.8178], ["Hf", 0.9879, 0.6415, 0.6964], ["O", 0.8639, 0.1233, 0.8219], ["Ga", 0.2205, 0.5484, 0.7646], ["O", 0.6478, 0.8118, 0.9579], ["O", 0.3403, 0.3365, 0.7245], ["Hf", 0.9815, 0.3396, 0.698], ["O", 0.1583, 0.4894, 0.9092], ["O", 0.8454, 0.7943, 0.9029], ["O", 0.429, 0.9399, 0.8583], ["O", 0.4527, 0.8084, 0.8144], ["Hf", 0.4658, 0.4438, 0.7623], ["O", 0.0353, 0.4911, 0.9595], ["O", 0.8402, 0.7005, 0.9556], ["Ga", 0.9257, 0.0082, 0.7137], ["O", 0.8711, 0.3692, 0.7826], ["N", 0.8135, 0.8405, 0.7858], ["Hf", 0.3266, 0.4775, 0.6985], ["O", 0.6084, 0.4429, 0.7281], ["O", 0.319, 0.9659, 0.7775], ["O", 0.3448, 0.6612, 0.6766], ["Hf", 0.8126, 0.0683, 0.8739], ["O", 0.0397, 0.7726, 0.8437], ["Ga", 0.8796, 0.782, 0.8617], ["O", 0.5242, 0.5096, 0.9579], ["O", 0.353, 0.1643, 0.9596], ["Hf", 0.5146, 0.1581, 0.8586], ["O", 0.8466, 0.2081, 0.6703], ["Hf", 0.4884, 0.3382, 0.933], ["Hf", 0.6802, 0.6507, 0.699], ["Ga", 0.9054, 0.3183, 0.8187], ["O", 0.6841, 0.0225, 0.9097], ["O", 0.5514, 0.1372, 0.8126], ["O", 0.1528, 0.3482, 0.6737], ["Hf", 0.5148, 0.8542, 0.9326], ["O", 0.309, 0.1586, 0.6714], ["O", 0.9436, 0.9752, 0.8539], ["Ga", 0.2174, 0.0652, 0.7609], ["O", 0.8764, 0.3297, 0.9031], ["N", 0.722, 0.6437, 0.8439], ["O", 0.6166, 0.2929, 0.6723], ["Hf", 0.0341, 0.311, 0.9338], ["N", 0.6633, 0.9947, 0.7747], ["O", 0.1813, 0.7852, 0.7164], ["O", 0.0548, 0.6619, 0.8996], ["O", 0.8468, 0.1987, 0.958], ["Ga", 0.9319, 0.9947, 0.8109], ["O", 0.0108, 0.0039, 0.6772], ["Ga", 0.7023, 0.0974, 0.7393], ["O", 0.8896, 0.1516, 0.7257], ["Hf", 0.0305, 0.4952, 0.8757], ["O", 0.8549, 0.6588, 0.7279], ["O", 0.6578, 0.8968, 0.8531], ["O", 0.013, 0.0019, 0.9572], ["O", 0.6684, 0.7765, 0.6705], ["O", 0.3514, 0.6979, 0.9594], ["Ga", 0.3274, 0.8108, 0.7867], ["O", 0.4078, 0.95, 0.6718], ["Ga", 0.7079, 0.6572, 0.8035], ["O", 0.5156, 0.0179, 0.9574], ["Ga", 0.5598, 0.5038, 0.8607], ["N", 0.6569, 0.3341, 0.9545], ["O", 0.7133, 0.1683, 0.8557], ["Hf", 0.4783, 0.2739, 0.7011], ["N", 0.3724, 0.2303, 0.7802], ["Hf", 0.2163, 0.8475, 0.8719], ["O", 0.4127, 0.5518, 0.8497], ["O", 0.2741, 0.4405, 0.7867], ["Ga", 0.2809, 0.1646, 0.8183], ["Ga", 0.4881, 0.1472, 0.7748], ["O", 0.1597, 0.6409, 0.7924], ["O", 0.0193, 0.5105, 0.6701], ["Hf", 0.6689, 0.6743, 0.9293], ["Hf", 0.1639, 0.1328, 0.8824], ["O", 0.5014, 0.6152, 0.7256], ["O", 0.1106, 0.046, 0.7979], ["N", 0.3385, 0.8395, 0.9112], ["O", 0.6445, 0.4738, 0.7844], ["Hf", 0.7861, 0.4576, 0.7565], ["O", 0.2171, 0.2535, 0.8429], ["O", 0.6325, 0.2224, 0.7457], ["O", 0.9064, 0.4782, 0.8391], ["O", 0.5938, 0.5008, 0.9023], ["Hf", 0.6091, 0.8061, 0.756], ["Hf", 0.7025, 0.2118, 0.9302], ["O", 0.103, 0.8128, 0.6673], ["O", 0.3545, 0.0882, 0.7237], ["O", 0.3165, 0.2663, 0.9056], ["O", 0.1729, 0.3227, 0.9607], ["Hf", 0.1857, 0.9787, 0.6954], ["Ga", 0.9209, 0.8062, 0.757], ["O", 0.5339, 0.726, 0.9022], ["O", 0.4936, 0.477, 0.6743], ["O", 0.5069, 0.326, 0.849]]}, "structure_after_r2scan": {"lattice_angstrom": [[9.567, 5.524, 0.0], [-9.567, 5.524, 0.0], [0.0, 0.0, 44.467]], "sites_fractional": [["Ga", 0.9987, 0.4972, 0.6288], ["Ga", 0.1574, 0.8301, 0.6277], ["Ga", 0.9936, 0.9975, 0.6341], ["Ga", 0.1593, 0.3304, 0.6313], ["Ga", 0.3325, 0.666, 0.633], ["Ga", 0.3279, 0.1654, 0.6297], ["Ga", 0.4988, 0.4951, 0.6312], ["Ga", 0.6638, 0.8251, 0.6319], ["Ga", 0.4864, 0.9937, 0.6329], ["Ga", 0.6601, 0.3256, 0.6325], ["Ga", 0.8287, 0.6606, 0.6299], ["Ga", 0.8273, 0.1661, 0.631], ["N", 0.1679, 0.6665, 0.6165], ["N", 0.3255, 0.998, 0.6157], ["N", 0.1587, 0.1639, 0.6174], ["N", 0.3307, 0.4981, 0.6182], ["N", 0.498, 0.8313, 0.6183], ["N", 0.4959, 0.3298, 0.6162], ["N", 0.6622, 0.6588, 0.6157], ["N", 0.829, 0.9976, 0.6184], ["N", 0.6562, 0.1579, 0.6174], ["N", 0.8285, 0.4923, 0.6166], ["N", 0.9895, 0.8324, 0.6157], ["N", 0.9971, 0.331, 0.6154], ["Ga", 0.1677, 0.6666, 0.5724], ["Ga", 0.3333, 0.0004, 0.5722], ["Ga", 0.1649, 0.1659, 0.5731], ["Ga", 0.3332, 0.5, 0.5734], ["Ga", 0.4999, 0.8334, 0.5736], ["Ga", 0.5, 0.3333, 0.5726], ["Ga", 0.666, 0.6656, 0.5724], ["Ga", 0.8333, 0.9996, 0.5737], ["Ga", 0.6649, 0.1653, 0.5733], ["Ga", 0.832, 0.4985, 0.5727], ["Ga", 0.9978, 0.8339, 0.5723], ["Ga", 0.9998, 0.3327, 0.5722], ["N", 0.0, 0.5, 0.5582], ["N", 0.1667, 0.8333, 0.5582], ["N", 0.0, 0.0, 0.5582], ["N", 0.1667, 0.3333, 0.5582], ["N", 0.3333, 0.6667, 0.5582], ["N", 0.3333, 0.1667, 0.5582], ["N", 0.5, 0.5, 0.5582], ["N", 0.6667, 0.8333, 0.5582], ["N", 0.5, 0.0, 0.5582], ["N", 0.6667, 0.3333, 0.5582], ["N", 0.8333, 0.6667, 0.5582], ["N", 0.8333, 0.1667, 0.5582], ["Ga", 0.0, 0.5, 0.5142], ["Ga", 0.1667, 0.8333, 0.5142], ["Ga", 0.0, 0.0, 0.5142], ["Ga", 0.1667, 0.3333, 0.5142], ["Ga", 0.3333, 0.6667, 0.5142], ["Ga", 0.3333, 0.1667, 0.5142], ["Ga", 0.5, 0.5, 0.5142], ["Ga", 0.6667, 0.8333, 0.5142], ["Ga", 0.5, 0.0, 0.5142], ["Ga", 0.6667, 0.3333, 0.5142], ["Ga", 0.8333, 0.6667, 0.5142], ["Ga", 0.8333, 0.1667, 0.5142], ["N", 0.1667, 0.6667, 0.4998], ["N", 0.3333, 1.0, 0.4998], ["N", 0.1667, 0.1667, 0.4998], ["N", 0.3333, 0.5, 0.4998], ["N", 0.5, 0.8333, 0.4998], ["N", 0.5, 0.3333, 0.4998], ["N", 0.6667, 0.6667, 0.4998], ["N", 0.8333, 1.0, 0.4998], ["N", 0.6667, 0.1667, 0.4998], ["N", 0.8333, 0.5, 0.4998], ["N", 0.0, 0.8333, 0.4998], ["N", 1.0, 0.3333, 0.4998], ["Ga", 0.1667, 0.6667, 0.4558], ["Ga", 0.3333, 1.0, 0.4558], ["Ga", 0.1667, 0.1667, 0.4558], ["Ga", 0.3333, 0.5, 0.4558], ["Ga", 0.5, 0.8333, 0.4558], ["Ga", 0.5, 0.3333, 0.4558], ["Ga", 0.6667, 0.6667, 0.4558], ["Ga", 0.8333, 1.0, 0.4558], ["Ga", 0.6667, 0.1667, 0.4558], ["Ga", 0.8333, 0.5, 0.4558], ["Ga", 0.0, 0.8333, 0.4558], ["Ga", 1.0, 0.3333, 0.4558], ["N", 0.0, 0.5, 0.4414], ["N", 0.1667, 0.8333, 0.4414], ["N", 0.0, 0.0, 0.4414], ["N", 0.1667, 0.3333, 0.4414], ["N", 0.3333, 0.6667, 0.4414], ["N", 0.3333, 0.1667, 0.4414], ["N", 0.5, 0.5, 0.4414], ["N", 0.6667, 0.8333, 0.4414], ["N", 0.5, 0.0, 0.4414], ["N", 0.6667, 0.3333, 0.4414], ["N", 0.8333, 0.6667, 0.4414], ["N", 0.8333, 0.1667, 0.4414], ["Ga", 0.0, 0.5, 0.3974], ["Ga", 0.1667, 0.8333, 0.3974], ["Ga", 0.0, 0.0, 0.3974], ["Ga", 0.1667, 0.3333, 0.3974], ["Ga", 0.3333, 0.6667, 0.3974], ["Ga", 0.3333, 0.1667, 0.3974], ["Ga", 0.5, 0.5, 0.3974], ["Ga", 0.6667, 0.8333, 0.3974], ["Ga", 0.5, 0.0, 0.3974], ["Ga", 0.6667, 0.3333, 0.3974], ["Ga", 0.8333, 0.6667, 0.3974], ["Ga", 0.8333, 0.1667, 0.3974], ["N", 0.1667, 0.6667, 0.383], ["N", 0.3333, 1.0, 0.383], ["N", 0.1667, 0.1667, 0.383], ["N", 0.3333, 0.5, 0.383], ["N", 0.5, 0.8333, 0.383], ["N", 0.5, 0.3333, 0.383], ["N", 0.6667, 0.6667, 0.383], ["N", 0.8333, 1.0, 0.383], ["N", 0.6667, 0.1667, 0.383], ["N", 0.8333, 0.5, 0.383], ["N", 0.0, 0.8333, 0.383], ["N", 1.0, 0.3333, 0.383], ["H", 0.3333, 1.0, 0.36], ["H", 0.1667, 0.1667, 0.36], ["H", 0.3333, 0.5, 0.36], ["H", 0.5, 0.8333, 0.36], ["H", 0.6667, 0.6667, 0.36], ["H", 0.6667, 0.1667, 0.36], ["H", 0.8333, 0.5, 0.36], ["H", 0.0, 0.8333, 0.36], ["H", 1.0, 0.3333, 0.36], ["Ga", 0.0048, 0.4992, 0.0003], ["Ga", 0.1695, 0.8344, 0.0018], ["Ga", 0.006, 0.0034, 0.9978], ["Ga", 0.1727, 0.3348, 0.0013], ["Ga", 0.3405, 0.6717, 0.0007], ["Ga", 0.3374, 0.1702, 0.0014], ["Ga", 0.5062, 0.5049, 0.0002], ["Ga", 0.6719, 0.8355, 0.0001], ["Ga", 0.5079, 0.008, 0.0006], ["Ga", 0.6704, 0.3398, 0.9967], ["Ga", 0.8397, 0.6727, 0.9976], ["Ga", 0.839, 0.1725, 0.0001], ["N", 0.1713, 0.6683, 0.0147], ["N", 0.338, 0.0018, 0.0144], ["N", 0.1702, 0.1668, 0.015], ["N", 0.3399, 0.5051, 0.0143], ["N", 0.507, 0.8399, 0.0144], ["N", 0.5045, 0.3378, 0.0145], ["N", 0.6732, 0.6703, 0.0142], ["N", 0.8379, 0.0038, 0.0131], ["N", 0.6727, 0.1742, 0.014], ["N", 0.8387, 0.5051, 0.0126], ["N", 0.0036, 0.8359, 0.0141], ["N", 0.0049, 0.3347, 0.0154], ["Ga", 0.1669, 0.6665, 0.0585], ["Ga", 0.3341, 0.0002, 0.0585], ["Ga", 0.1665, 0.166, 0.0584], ["Ga", 0.3344, 0.5006, 0.0583], ["Ga", 0.5012, 0.8345, 0.0583], ["Ga", 0.5012, 0.3341, 0.0581], ["Ga", 0.6679, 0.6671, 0.0581], ["Ga", 0.8343, 0.0007, 0.0576], ["Ga", 0.6678, 0.1684, 0.0579], ["Ga", 0.8335, 0.5007, 0.0572], ["Ga", 0.9995, 0.8334, 0.058], ["Ga", 0.0004, 0.3334, 0.0587], ["N", 0.0, 0.5, 0.0728], ["N", 0.1667, 0.8333, 0.0728], ["N", 0.0, 0.0, 0.0728], ["N", 0.1667, 0.3333, 0.0728], ["N", 0.3333, 0.6667, 0.0728], ["N", 0.3333, 0.1667, 0.0728], ["N", 0.5, 0.5, 0.0728], ["N", 0.6667, 0.8333, 0.0728], ["N", 0.5, 0.0, 0.0728], ["N", 0.6667, 0.3333, 0.0728], ["N", 0.8333, 0.6667, 0.0728], ["N", 0.8333, 0.1667, 0.0728], ["Ga", 0.0, 0.5, 0.1168], ["Ga", 0.1667, 0.8333, 0.1168], ["Ga", 0.0, 0.0, 0.1168], ["Ga", 0.1667, 0.3333, 0.1168], ["Ga", 0.3333, 0.6667, 0.1168], ["Ga", 0.3333, 0.1667, 0.1168], ["Ga", 0.5, 0.5, 0.1168], ["Ga", 0.6667, 0.8333, 0.1168], ["Ga", 0.5, 0.0, 0.1168], ["Ga", 0.6667, 0.3333, 0.1168], ["Ga", 0.8333, 0.6667, 0.1168], ["Ga", 0.8333, 0.1667, 0.1168], ["N", 0.1667, 0.6667, 0.1312], ["N", 0.3333, 1.0, 0.1312], ["N", 0.1667, 0.1667, 0.1312], ["N", 0.3333, 0.5, 0.1312], ["N", 0.5, 0.8333, 0.1312], ["N", 0.5, 0.3333, 0.1312], ["N", 0.6667, 0.6667, 0.1312], ["N", 0.8333, 1.0, 0.1312], ["N", 0.6667, 0.1667, 0.1312], ["N", 0.8333, 0.5, 0.1312], ["N", 0.0, 0.8333, 0.1312], ["N", 1.0, 0.3333, 0.1312], ["Ga", 0.1667, 0.6667, 0.1752], ["Ga", 0.3333, 1.0, 0.1752], ["Ga", 0.1667, 0.1667, 0.1752], ["Ga", 0.3333, 0.5, 0.1752], ["Ga", 0.5, 0.8333, 0.1752], ["Ga", 0.5, 0.3333, 0.1752], ["Ga", 0.6667, 0.6667, 0.1752], ["Ga", 0.8333, 1.0, 0.1752], ["Ga", 0.6667, 0.1667, 0.1752], ["Ga", 0.8333, 0.5, 0.1752], ["Ga", 0.0, 0.8333, 0.1752], ["Ga", 1.0, 0.3333, 0.1752], ["N", 0.0, 0.5, 0.1896], ["N", 0.1667, 0.8333, 0.1896], ["N", 0.0, 0.0, 0.1896], ["N", 0.1667, 0.3333, 0.1896], ["N", 0.3333, 0.6667, 0.1896], ["N", 0.3333, 0.1667, 0.1896], ["N", 0.5, 0.5, 0.1896], ["N", 0.6667, 0.8333, 0.1896], ["N", 0.5, 0.0, 0.1896], ["N", 0.6667, 0.3333, 0.1896], ["N", 0.8333, 0.6667, 0.1896], ["N", 0.8333, 0.1667, 0.1896], ["Ga", 0.0, 0.5, 0.2336], ["Ga", 0.1667, 0.8333, 0.2336], ["Ga", 0.0, 0.0, 0.2336], ["Ga", 0.1667, 0.3333, 0.2336], ["Ga", 0.3333, 0.6667, 0.2336], ["Ga", 0.3333, 0.1667, 0.2336], ["Ga", 0.5, 0.5, 0.2336], ["Ga", 0.6667, 0.8333, 0.2336], ["Ga", 0.5, 0.0, 0.2336], ["Ga", 0.6667, 0.3333, 0.2336], ["Ga", 0.8333, 0.6667, 0.2336], ["Ga", 0.8333, 0.1667, 0.2336], ["N", 0.1667, 0.6667, 0.248], ["N", 0.3333, 1.0, 0.248], ["N", 0.1667, 0.1667, 0.248], ["N", 0.3333, 0.5, 0.248], ["N", 0.5, 0.8333, 0.248], ["N", 0.5, 0.3333, 0.248], ["N", 0.6667, 0.6667, 0.248], ["N", 0.8333, 1.0, 0.248], ["N", 0.6667, 0.1667, 0.248], ["N", 0.8333, 0.5, 0.248], ["N", 0.0, 0.8333, 0.248], ["N", 1.0, 0.3333, 0.248], ["H", 0.3333, 1.0, 0.271], ["H", 0.1667, 0.1667, 0.271], ["H", 0.3333, 0.5, 0.271], ["H", 0.5, 0.8333, 0.271], ["H", 0.6667, 0.6667, 0.271], ["H", 0.6667, 0.1667, 0.271], ["H", 0.8333, 0.5, 0.271], ["H", 0.0, 0.8333, 0.271], ["H", 1.0, 0.3333, 0.271], ["O", 0.9229, 0.6534, 0.7807], ["O", 0.288, 0.0649, 0.8527], ["Hf", 0.3802, 0.8214, 0.7045], ["O", 0.008, 0.1713, 0.8988], ["Hf", 0.18, 0.6604, 0.9347], ["O", 0.5755, 0.9319, 0.7195], ["O", 0.2297, 0.6733, 0.8583], ["Ga", 0.9927, 0.864, 0.9327], ["O", 0.8238, 0.6322, 0.6715], ["O", 0.7693, 0.8403, 0.7261], ["Hf", 0.3225, 0.0002, 0.9337], ["N", 0.0646, 0.9712, 0.7349], ["O", 0.5133, 0.1726, 0.9063], ["O", 0.1744, 0.4717, 0.7272], ["Hf", 0.4448, 0.7524, 0.8617], ["O", 0.3734, 0.7338, 0.7536], ["O", 0.9097, 0.4549, 0.7215], ["O", 0.5466, 0.6361, 0.7831], ["N", 0.1557, 0.9566, 0.9046], ["Ga", 0.2506, 0.4281, 0.8294], ["Ga", 0.0066, 0.6362, 0.8143], ["O", 0.0759, 0.3936, 0.8413], ["O", 0.1757, 0.8309, 0.959], ["Hf", 0.6301, 0.01, 0.8181], ["Hf", 0.9894, 0.6438, 0.6969], ["O", 0.8643, 0.1241, 0.8224], ["Ga", 0.2219, 0.5493, 0.7651], ["O", 0.6507, 0.8138, 0.9581], ["O", 0.3434, 0.3377, 0.7244], ["Hf", 0.9838, 0.3418, 0.6984], ["O", 0.1611, 0.4932, 0.909], ["O", 0.8469, 0.7959, 0.903], ["O", 0.4323, 0.9453, 0.8576], ["O", 0.4564, 0.8098, 0.8144], ["Hf", 0.4684, 0.4449, 0.7625], ["O", 0.039, 0.4967, 0.9596], ["O", 0.8425, 0.7019, 0.9557], ["Ga", 0.9281, 0.0102, 0.7141], ["O", 0.8714, 0.3692, 0.7833], ["N", 0.8168, 0.8422, 0.7863], ["Hf", 0.3293, 0.4789, 0.6988], ["O", 0.6117, 0.4466, 0.7281], ["O", 0.3219, 0.9673, 0.7775], ["O", 0.3471, 0.6623, 0.6764], ["Hf", 0.8156, 0.0712, 0.8739], ["O", 0.0413, 0.7763, 0.8435], ["Ga", 0.8802, 0.7838, 0.8618], ["O", 0.5265, 0.5112, 0.9581], ["O", 0.3547, 0.1659, 0.9599], ["Hf", 0.5168, 0.1628, 0.8585], ["O", 0.8503, 0.2111, 0.6704], ["Hf", 0.4897, 0.3406, 0.9331], ["Hf", 0.6831, 0.6538, 0.6995], ["Ga", 0.9027, 0.3193, 0.8199], ["O", 0.6877, 0.0269, 0.9098], ["O", 0.5554, 0.1428, 0.8125], ["O", 0.1551, 0.3513, 0.6737], ["Hf", 0.5197, 0.8585, 0.9327], ["O", 0.3129, 0.1601, 0.6714], ["O", 0.9459, 0.978, 0.8544], ["Ga", 0.2184, 0.0693, 0.7616], ["O", 0.8795, 0.3361, 0.9034], ["N", 0.7217, 0.6457, 0.8443], ["O", 0.6198, 0.2952, 0.6723], ["Hf", 0.0362, 0.3152, 0.9336], ["N", 0.6628, 0.9962, 0.775], ["O", 0.1835, 0.7871, 0.7162], ["O", 0.0594, 0.6676, 0.8997], ["O", 0.8489, 0.2029, 0.9582], ["Ga", 0.9343, 0.9973, 0.8113], ["O", 0.0128, 0.0064, 0.6773], ["Ga", 0.7044, 0.0996, 0.7398], ["O", 0.8916, 0.1543, 0.7257], ["Hf", 0.0325, 0.5008, 0.8758], ["O", 0.8579, 0.6632, 0.728], ["O", 0.6587, 0.9003, 0.8537], ["O", 0.0143, 0.0028, 0.9573], ["O", 0.6707, 0.7784, 0.6707], ["O", 0.355, 0.7007, 0.9593], ["Ga", 0.3308, 0.8126, 0.787], ["O", 0.4101, 0.9487, 0.6717], ["Ga", 0.7095, 0.6585, 0.8038], ["O", 0.519, 0.0208, 0.9575], ["Ga", 0.5589, 0.506, 0.8609], ["N", 0.6583, 0.3363, 0.9547], ["O", 0.7178, 0.1744, 0.8558], ["Hf", 0.4823, 0.2756, 0.7015], ["N", 0.3758, 0.2328, 0.7802], ["Hf", 0.2192, 0.8521, 0.8713], ["O", 0.4125, 0.5547, 0.8503], ["O", 0.2754, 0.4416, 0.7872], ["Ga", 0.2863, 0.1715, 0.8187], ["Ga", 0.4898, 0.1482, 0.7747], ["O", 0.1627, 0.6428, 0.7928], ["O", 0.0197, 0.5126, 0.6703], ["Hf", 0.6707, 0.6759, 0.9293], ["Hf", 0.1646, 0.1357, 0.8826], ["O", 0.5032, 0.6182, 0.7254], ["O", 0.114, 0.0524, 0.7984], ["N", 0.3446, 0.8435, 0.9106], ["O", 0.6474, 0.4757, 0.7845], ["Hf", 0.7893, 0.4591, 0.757], ["O", 0.2187, 0.2571, 0.8434], ["O", 0.6347, 0.2253, 0.7455], ["O", 0.9076, 0.4822, 0.8394], ["O", 0.5943, 0.5021, 0.9024], ["Hf", 0.6103, 0.8077, 0.7565], ["Hf", 0.706, 0.216, 0.9301], ["O", 0.105, 0.8166, 0.6675], ["O", 0.3577, 0.0899, 0.7238], ["O", 0.3164, 0.2662, 0.9062], ["O", 0.1727, 0.325, 0.9609], ["Hf", 0.1887, 0.9817, 0.6958], ["Ga", 0.9248, 0.809, 0.7576], ["O", 0.5382, 0.7294, 0.9024], ["O", 0.4947, 0.478, 0.6742], ["O", 0.504, 0.3283, 0.8484]]}, "definitions": "The barrier for holes is the channel's valence edge less the insulator's, and that for electrons is the insulator's conduction edge less the channel's. By our own rule, the glass's valence edge passes over one filled level for every 20 anions, which in oxides usually puts it 0.2 to 0.7 eV under the highest, and with nitrogen can put it further. Its conduction edge passes over up to as many empty levels that are spread over fewer than ten atoms.", "run_times": ["r²SCAN and HSE06 on the channel's crystal (4 atoms): 11 s on 16 vCPUs (Intel Xeon).", "melt, quench and vibrations of the glass with PET-MAD, 6 runs (109 atoms): 2,004 to 2,450 s each on 4 vCPUs (AMD EPYC).", "r²SCAN relaxation of the glass in the DFT code, 6 runs (109 atoms): 331 to 1,352 s each on 16 vCPUs (Intel Xeon).", "levels of the glass in the DFT code, once with HSE06 and twice with dielectric-dependent PBE0, 6 runs (109 atoms): 667 to 1,414 s each on 16 vCPUs (Intel Xeon).", "melt and quench of the insulator on the channel with PET-MAD, 10 runs (285 atoms): 552 to 1,284 s each on 16 vCPUs (AMD EPYC, Intel Xeon).", "r²SCAN relaxation of the stack in the DFT code, 10 runs (375 atoms): 332 to 1,032 s each on 16 vCPUs (AMD EPYC, Intel Xeon)."]}